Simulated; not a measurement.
{"material": "amorphous SiO₂/largely crystalline HfO₂ with an oxide layer of 75% Ge and 25% Po", "family": "dipole layers between amorphous silica and largely crystalline hafnia", "design": {"dopant": "Po", "codopant": "Ge", "share": 75}, "added_cations_1e14_per_cm2": {"Ge": 5.44, "Po": 1.81}, "method": "Learned potentials made this structure. NEP89 quenched the two films, and PET-MAD relaxed them, and then, with every mass set to 25 u, melted the middle of the stack at 5000 K, held it at 3200 K for 4.5 ps, cooled it to 1400 K in 9 ps and then to 100 K, and relaxed it. r²SCAN at 500 eV (PAW, Γ point, dipole correction) then relaxed it for up to 12 steps, towards 0.12 eV/Å. Atoms tagged 0 stayed where the potentials put them, and those tagged 2 moved as one body. The undoped stacks' and crystalline oxides' values were calculated beforehand in the DFT code, with the same PAW files. A threshold shift is the vacuum step of a blank, which is the same stack with a layer of HfO₂, less this stack's.", "check_against_measurements": "This method missed its check: for six elements, differences between mean shifts were 0.32 V off, where 0.25 was allowed and predicting no change gives 0.44. That supports a large change's direction, and not its size. The other quantities are unchecked. No measured shift was compared for Ge. No measured shift was compared for Po.", "limits": "There is no silicon channel, gate metal or fixed charge, and the layer was put at the interface by hand. The potentials have no explicit long-range electrostatics. PET-MAD's energies favour large dipoles more than r²SCAN's do, so it probably exaggerates differences between layers. The slab's free faces can set its gap. The melt's height is fixed by an assumed volume for each oxide, which the added thickness mostly repeats.", "note": "This is one small glass. Its step scatters from glass to glass by 0.6 to 1.2 V, depending on the layer, so only the mean of many is a prediction. A state's shares are as the DFT code divides it among the atoms, and another division would give other shares.", "zero_of_the_shifts": "The blank only adds HfO₂ to HfO₂, which should shift nothing, yet its vacuum step lies 0.26 ± 0.05 V from that of the stack with no layer, for an unknown cause. So the zero of these shifts is unsure by about that much, and those from the blank were mostly more negative than the measured ones.", "threshold_shift_of_all_cells_V": {"mean": -0.609, "standard_error": 0.074, "cells": 126, "mean_from_the_stack_with_no_layer": -0.348}, "r2SCAN": {"vacuum_step_hafnia_less_silica_eV": -0.351, "slab_gap_eV": 3.022, "highest_filled_state_shares": {"Si": 0.0, "O": 0.95, "Hf": 0.05, "Ge": 0.0, "Po": 0.0}, "lowest_empty_state_shares": {"Si": 0.01, "O": 0.51, "Hf": 0.03, "Ge": 0.07, "Po": 0.37}, "threshold_shift_V": -1.129, "largest_force_left_eV_per_angstrom": 0.076, "dopants": {"Ge": {"effective_coordination_number": 3.97, "oxygen_bond_angstrom": 1.75, "share_of_its_oxygens_on_Si": 0.22, "share_of_its_oxygens_on_Hf": 0.33}, "Po": {"effective_coordination_number": 3.74, "oxygen_bond_angstrom": 2.073, "share_of_its_oxygens_on_Si": 0.5, "share_of_its_oxygens_on_Hf": 0.5}}, "Si_O_Si_bridges": 44, "oxygens_on_one_Si": 8, "O_O_bonds": 0}, "structure_from_the_learned_potentials": {"cell_angstrom": [10.5, 10.5, 29.0], "elements": "Si O Si O O O O O O Si O O Si O O O Si O O O Si O O O Si O O O O O Si O Si Si Si Si Si Si O O O O O Si Si O O O Si O O Si O Si Si O O Si O Si O O O O Si O O O O O Si O O Hf O O O O O O O O Hf Hf O Hf O O Hf O O O O O O O O O Hf Hf Hf Hf Hf Hf Hf O Hf O O O O O Hf Hf Hf Hf O O O Hf O O O Hf O O O Hf O O O O O Hf Hf O O O O Hf O Hf O O O O O Ge Ge Ge O O O O O O O O Ge Ge O Po O Po O O Ge O", "tags": "001010011000010001111111000001010000111000110110110101100110010001101110211221221112112121212112221212111221111211212211222211222212122112121221111111111111111111111111", "positions_angstrom": [[4.132, 8.754, 5.802], [2.688, 8.373, 5.1], [9.438, 8.27, 12.821], [7.721, 10.191, 6.163], [4.308, 4.137, 13.015], [3.812, 10.216, 6.409], [1.936, 1.716, 5.92], [4.205, 2.518, 10.126], [10.149, 3.334, 14.517], [5.612, 3.394, 6.513], [0.353, 2.418, 8.01], [10.269, 0.332, 6.516], [8.254, 7.881, 8.337], [9.381, 2.874, 10.188], [8.756, 3.938, 7.772], [3.432, 5.638, 8.22], [9.342, 2.672, 8.603], [1.702, 1.963, 10.549], [3.21, 2.294, 14.866], [6.811, 2.57, 10.396], [3.528, 7.395, 11.589], [5.353, 4.685, 10.671], [3.804, 10.284, 15.532], [1.209, 6.516, 9.656], [0.407, 1.832, 6.471], [3.043, 1.366, 8.189], [9.001, 9.326, 8.32], [4.945, 4.82, 6.09], [0.233, 7.231, 5.421], [0.164, 8.154, 11.688], [9.237, 6.753, 5.86], [3.496, 7.592, 9.967], [8.638, 3.799, 6.145], [2.546, 6.866, 8.845], [3.883, 5.871, 6.665], [1.753, 7.31, 5.947], [0.818, 6.728, 11.203], [8.098, 3.268, 11.091], [3.407, 0.013, 10.352], [9.83, 2.774, 5.644], [2.514, 5.866, 5.77], [5.71, 3.415, 8.118], [10.494, 1.498, 12.617], [1.478, 1.905, 12.161], [7.04, 8.724, 5.944], [6.602, 5.105, 13.255], [2.67, 5.088, 15.172], [8.46, 1.379, 8.125], [5.519, 3.339, 9.755], [8.733, 9.68, 12.829], [4.424, 7.41, 6.69], [8.595, 6.244, 11.078], [5.634, 8.903, 5.139], [5.314, 5.12, 12.252], [9.446, 2.185, 13.63], [9.16, 6.843, 7.483], [8.917, 5.226, 5.432], [3.047, 1.48, 9.765], [8.189, 7.207, 9.812], [3.354, 1.25, 6.621], [6.888, 8.104, 7.465], [8.349, 7.126, 12.411], [7.098, 3.296, 5.848], [4.581, 2.198, 6.109], [8.854, 0.055, 7.275], [7.387, 3.251, 18.466], [5.005, 0.526, 12.377], [1.863, 7.658, 7.567], [7.828, 4.851, 10.949], [4.826, 6.66, 12.161], [3.625, 10.375, 11.946], [8.114, 7.74, 5.197], [9.096, 1.522, 23.846], [9.31, 0.372, 16.502], [8.041, 5.128, 20.316], [6.286, 1.52, 23.896], [9.096, 5.024, 23.844], [7.944, 8.521, 20.199], [1.356, 3.271, 22.084], [3.852, 8.521, 23.847], [5.258, 8.412, 19.394], [10.346, 4.755, 19.498], [1.349, 8.716, 18.584], [10.391, 10.269, 23.473], [0.174, 10.405, 18.117], [5.544, 3.001, 18.826], [3.847, 1.527, 23.842], [5.339, 1.163, 19.579], [7.724, 1.522, 22.373], [8.018, 10.447, 18.224], [3.888, 6.77, 21.887], [2.404, 0.66, 12.703], [9.102, 8.523, 23.847], [8.129, 6.488, 15.228], [5.798, 8.638, 16.814], [3.844, 5.024, 23.848], [6.286, 5.02, 23.897], [3.881, 3.278, 21.887], [9.601, 7.165, 16.351], [5.141, 6.771, 23.473], [7.091, 8.648, 18.3], [2.475, 5.022, 22.371], [8.89, 3.281, 19.76], [9.334, 6.7, 19.793], [4.142, 6.554, 19.74], [6.607, 3.272, 22.084], [10.393, 6.771, 23.468], [2.478, 5.414, 20.064], [8.766, 8.975, 16.359], [7.998, 1.502, 20.37], [10.43, 1.749, 19.818], [9.133, 3.27, 21.89], [1.443, 5.066, 18.363], [1.538, 1.496, 18.66], [7.723, 5.022, 22.373], [4.086, 10.214, 19.796], [9.136, 10.27, 21.889], [1.037, 5.022, 23.894], [10.434, 8.685, 19.985], [9.282, 10.473, 19.836], [1.036, 1.52, 23.9], [6.293, 8.523, 23.898], [6.61, 10.27, 22.081], [5.136, 3.272, 23.471], [6.108, 8.993, 14.031], [2.75, 10.279, 18.227], [6.612, 6.773, 22.086], [5.144, 10.27, 23.471], [1.36, 10.272, 22.085], [3.886, 10.268, 21.89], [3.234, 6.307, 17.671], [9.136, 6.773, 21.887], [4.689, 2.357, 17.167], [2.479, 8.522, 22.373], [2.472, 1.522, 22.374], [2.657, 1.303, 20.254], [5.12, 4.925, 19.397], [1.362, 6.773, 22.079], [10.301, 5.122, 16.641], [10.387, 3.27, 23.473], [1.139, 8.182, 16.451], [7.728, 8.522, 22.374], [1.043, 8.52, 23.896], [2.713, 8.398, 20.102], [2.201, 6.543, 12.043], [8.292, 7.017, 18.05], [1.792, 3.356, 12.814], [6.955, 5.26, 14.973], [2.964, 3.783, 14.024], [4.979, 8.946, 15.367], [10.115, 5.672, 11.308], [3.454, 8.82, 12.347], [7.713, 3.844, 15.67], [5.459, 5.443, 15.925], [0.388, 6.914, 18.304], [9.668, 2.36, 17.188], [1.957, 3.242, 17.9], [6.082, 1.16, 15.091], [4.487, 1.475, 15.702], [3.849, 6.108, 16.016], [10.272, 7.944, 14.25], [6.858, 0.271, 13.338], [8.28, 2.761, 12.614], [1.541, 9.184, 14.737], [3.783, 7.644, 15.13], [8.692, 1.172, 14.668], [9.43, 3.709, 16.091], [0.571, 0.247, 15.458]]}, "structure_after_r2SCAN": {"cell_angstrom": [10.5, 10.5, 29.0], "elements": "Si O Si O O O O O O Si O O Si O O O Si O O O Si O O O Si O O O O O Si O Si Si Si Si Si Si O O O O O Si Si O O O Si O O Si O Si Si O O Si O Si O O O O Si O O O O O Si O O Hf O O O O O O O O Hf Hf O Hf O O Hf O O O O O O O O O Hf Hf Hf Hf Hf Hf Hf O Hf O O O O O Hf Hf Hf Hf O O O Hf O O O Hf O O O Hf O O O O O Hf Hf O O O O Hf O Hf O O O O O Ge Ge Ge O O O O O O O O Ge Ge O Po O Po O O Ge O", "tags": "001010011000010001111111000001010000111000110110110101100110010001101110211221221112112121212112221212111221111211212211222211222212122112121221111111111111111111111111", "positions_angstrom": [[4.132, 8.754, 5.802], [2.688, 8.373, 5.1], [9.296, 8.348, 12.68], [7.721, 10.191, 6.163], [4.112, 4.204, 12.832], [3.812, 10.216, 6.409], [1.936, 1.716, 5.92], [4.077, 2.664, 10.102], [10.002, 3.314, 14.479], [5.612, 3.394, 6.513], [0.353, 2.418, 8.01], [10.269, 0.332, 6.516], [8.254, 7.881, 8.337], [9.306, 2.856, 10.187], [8.756, 3.938, 7.772], [3.432, 5.638, 8.22], [9.342, 2.672, 8.603], [1.607, 1.97, 10.502], [3.205, 2.319, 14.706], [6.692, 2.585, 10.401], [3.448, 7.486, 11.591], [5.318, 4.786, 10.587], [3.679, 10.317, 15.467], [1.207, 6.477, 9.641], [0.407, 1.832, 6.471], [3.043, 1.366, 8.189], [9.001, 9.326, 8.32], [4.945, 4.82, 6.09], [0.233, 7.231, 5.421], [0.008, 8.213, 11.524], [9.237, 6.753, 5.86], [3.447, 7.648, 9.961], [8.638, 3.799, 6.145], [2.546, 6.866, 8.845], [3.883, 5.871, 6.665], [1.753, 7.31, 5.947], [0.737, 6.787, 11.152], [8.004, 3.261, 11.061], [3.416, 0.111, 10.369], [9.83, 2.774, 5.644], [2.514, 5.866, 5.77], [5.71, 3.415, 8.118], [10.354, 1.495, 12.546], [1.338, 1.919, 12.108], [7.04, 8.724, 5.944], [6.462, 5.081, 13.183], [2.495, 5.1, 15.07], [8.46, 1.379, 8.125], [5.443, 3.4, 9.735], [8.513, 9.718, 12.622], [4.424, 7.41, 6.69], [8.541, 6.239, 11.061], [5.634, 8.903, 5.139], [5.195, 5.175, 12.174], [9.32, 2.175, 13.577], [9.16, 6.843, 7.483], [8.917, 5.226, 5.432], [2.99, 1.546, 9.756], [8.145, 7.202, 9.794], [3.354, 1.25, 6.621], [6.888, 8.104, 7.465], [8.253, 7.128, 12.372], [7.098, 3.296, 5.848], [4.581, 2.198, 6.109], [8.854, 0.055, 7.275], [7.11, 3.282, 18.401], [4.856, 0.701, 12.485], [1.863, 7.658, 7.567], [7.789, 4.844, 10.916], [4.735, 6.724, 12.141], [3.545, 10.477, 11.972], [8.114, 7.74, 5.197], [8.826, 1.533, 23.758], [9.094, 0.384, 16.458], [7.795, 5.15, 20.217], [6.017, 1.53, 23.809], [8.827, 5.035, 23.756], [7.675, 8.514, 20.135], [1.087, 3.282, 21.997], [3.583, 8.531, 23.76], [4.986, 8.428, 19.322], [10.095, 4.776, 19.393], [1.093, 8.732, 18.516], [10.122, 10.28, 23.385], [-0.081, 10.422, 18.042], [5.294, 3.008, 18.817], [3.578, 1.538, 23.754], [5.096, 1.133, 19.491], [7.455, 1.532, 22.286], [7.775, 10.4, 18.128], [3.618, 6.781, 21.8], [2.24, 0.67, 12.666], [8.833, 8.533, 23.759], [7.937, 6.522, 15.142], [5.599, 8.555, 16.72], [3.574, 5.035, 23.76], [6.016, 5.031, 23.81], [3.612, 3.288, 21.8], [9.373, 7.2, 16.294], [4.872, 6.782, 23.385], [6.796, 8.646, 18.291], [2.206, 5.033, 22.284], [8.647, 3.295, 19.67], [9.08, 6.697, 19.714], [3.886, 6.567, 19.68], [6.338, 3.282, 21.996], [10.124, 6.782, 23.381], [2.212, 5.445, 19.964], [8.616, 9.019, 16.163], [7.741, 1.514, 20.266], [10.179, 1.76, 19.731], [8.864, 3.281, 21.802], [1.203, 5.091, 18.27], [1.285, 1.518, 18.568], [7.454, 5.032, 22.285], [3.801, 10.234, 19.72], [8.866, 10.28, 21.801], [0.768, 5.032, 23.807], [10.175, 8.697, 19.902], [9.024, 10.494, 19.762], [0.767, 1.531, 23.813], [6.024, 8.533, 23.811], [6.341, 10.281, 21.993], [4.867, 3.282, 23.383], [5.964, 9.023, 13.972], [2.492, 10.301, 18.13], [6.342, 6.783, 21.999], [4.874, 10.28, 23.384], [1.091, 10.282, 21.997], [3.617, 10.279, 21.802], [3.013, 6.323, 17.567], [8.867, 6.783, 21.799], [4.459, 2.408, 17.121], [2.21, 8.533, 22.285], [2.203, 1.532, 22.286], [2.397, 1.325, 20.157], [4.86, 4.939, 19.37], [1.093, 6.784, 21.991], [10.086, 5.144, 16.544], [10.118, 3.281, 23.386], [0.945, 8.212, 16.361], [7.459, 8.532, 22.286], [0.774, 8.53, 23.808], [2.449, 8.415, 20.016], [2.091, 6.693, 12.052], [8.057, 7.078, 17.954], [1.625, 3.365, 12.77], [6.774, 5.286, 14.9], [2.845, 3.813, 13.927], [4.805, 8.945, 15.279], [10.07, 5.698, 11.304], [3.426, 8.913, 12.341], [7.524, 3.854, 15.562], [5.256, 5.459, 15.803], [0.134, 6.939, 18.206], [9.398, 2.392, 17.149], [1.69, 3.264, 17.808], [6.014, 1.128, 15.159], [4.386, 1.494, 15.668], [3.651, 6.136, 15.924], [10.135, 8.077, 14.098], [6.727, 0.307, 13.352], [8.139, 2.736, 12.579], [1.326, 9.257, 14.704], [3.592, 7.664, 15.02], [8.551, 1.147, 14.579], [9.226, 3.721, 16.02], [0.41, 0.323, 15.44]]}, "run_times": ["melt and quench of 2 cells with the learned potential PET-MAD, 64 runs (168 atoms): 3,401 to 5,595 s each on 4 vCPUs (AMD EPYC, Intel Xeon).", "r²SCAN relaxation, 128 runs (168 atoms): 415 to 2,333 s each on 16 vCPUs (AMD EPYC, Intel Xeon).", "HSE06 single point, 4 runs (168 atoms): 967 to 1,011 s each on 16 vCPUs (AMD EPYC)."]}